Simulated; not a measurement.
{"step": "cyclo[C(CHCH3)CHCHCHCHCH]* → cyclo[C(CHCH2)CHCHCHCHCH]* + H*", "face": "Ru(0001)", "about": "Part of a network of reactions for the thermal atomic layer deposition of Ru on itself. The slab was cut from the crystal at rev-vdW-DF2's lattice (a = 2.711, c = 4.276 Å), and is 6.4 Å thick, with its lowest 50% of atoms held. In rev-vdW-DF2's tests of this slab with Cl, CO and an adatom, a finer k-mesh than the energies' moved an energy of adsorption by up to 0.01 eV (0.5%), a wider cell (where the site was the same) by 0.01 eV (0.6%), and more held layers by 0.07 eV (3.3%), where the percentages are of those energies' mean size.", "method": "Plane-wave PAW DFT in our DFT code. rev-vdW-DF2 made the structures and vibrations, from starts that learned potentials proposed, and r²SCAN+rVV10, optB88-vdW and RPBE are single points on those structures. optB88-vdW is close kin to rev-vdW-DF2, so their agreement shows little, and RPBE has no dispersion, so it binds large fragments too weakly. A star marks what is adsorbed. Each fragment is alone in its cell on a clean face, where a film that grows is crowded and rough. Energies are electronic, with no zero-point energy unless they say so. The slab is Ru64, with its lowest 32 atoms held, in a cell of 1.02 nm² by 22.5 Å, with a dipole correction. Its k-mesh is 2×2 shifted for structures and 3×3 shifted for energies, which are extrapolated from a Gaussian smearing of 0.2 eV. Each energy had a search for lower electronic states. rev-vdW-DF2's also tested for a magnet, and the other methods have spin only where it found one. Wavenumbers are with the slab held still, so by the reduced mass the stretch of a bond to one of its atoms is too low, by up to about half where that atom is much the lighter. Reactants and products are each at their lowest found, and apart, from runs that aren't among those timed here. Atoms count as bonded within 1.22 times the sum of their covalent radii plus 0.1 Å, and hollows of different stacking aren't told apart.", "search": "The learned potential PET-MAD began 18 scans and 40 guesses with the bonds half made, and refined the lowest, which it also tried at 24 other places. Another learned potential climbed from 32 copies of the lowest tops. DFT tried 4 of the lowest paths, and a lower one may exist. Moves between sites and conformers are taken to be faster than the step. One calculator jumped between all these structures, which is the likely cause of any warning on its trajectory's energy.", "known_errors": ["Against 15 barriers of small molecules on Ru, Rh, Ir and NiAl, derived from measurements (three are those of functionals that match molecular beams, one of them RPBE), the mean absolute error was 0.41 eV (46% of the mean size) in rev-vdW-DF2, 0.50 (55%) in r²SCAN+rVV10, 0.35 (39%) in optB88-vdW and 0.16 (18%) in RPBE. On average rev-vdW-DF2 put the 7 from the gas 0.56 eV (77%) too low, the 5 splittings on the surface 0.29 eV (31%) too low and the 3 recombinations 0.28 eV (22%) too high. In rev-vdW-DF2, 29 differences between them of over 0.2 eV (0.87 on average) were 58% off, and 86% had the right sign. So rev-vdW-DF2 missed our pass mark (0.2 eV and 25%, with differences under 50% off and 85% right in sign). RPBE met it. Trends between faces are barely tested. No measured case had a halogen, a precursor or a large ligand, or was on Mo or a silicide.", "A random 162 steps were searched again on PET-MAD alone, about three times as hard and from another seed. In rev-vdW-DF2 its top was over 0.1 eV lower (about 14% of a typical barrier) in 24, and that much higher in 11. Only 10 of the lower ones were converged saddles that lead to the products, and those were at most 0.5 eV lower.", "As a test of the program alone, VASP made r²SCAN+rVV10 single points on the same structures for 1099 steps of smaller fragments without spin. Its barriers differed from our DFT code's by a mean 0.004 eV (0.6% of their mean size), and by at most 0.03."], "outcome": "The top is a saddle that was converged on DFT's forces, with a negative curvature along its mode. DFT relaxations from its two sides gave the structures before and after it. Those could stop at 0.05 eV/Å, so either may be a shelf and no true minimum.", "top_above_the_reactants_eV": {"rev-vdW-DF2": 0.65, "r²SCAN+rVV10": 0.64, "optB88-vdW": 0.8, "RPBE": 0.84, "range": "0.20 eV, 27% of their mean size (0.16 eV without RPBE)"}, "reaction_energy_eV": {"rev-vdW-DF2": -0.36, "r²SCAN+rVV10": -0.46, "optB88-vdW": -0.2, "RPBE": -0.1, "range": "0.36 eV, 129% of their mean size (0.26 eV without RPBE)", "signs": "agree"}, "rates": {"about": "By transition-state theory, at kT/h over the highest in free energy of the top and the two sides, with no tunnelling, diffusion or count of equivalent paths. Where two fragments meet, a constant is per site, and is to be multiplied by both coverages. The adsorbate's atoms vibrate harmonically on a rigid slab, with imaginary modes and those under 50 cm⁻¹ raised to that, which understates the entropy of what is loosely bound.", "°C": [200, 300, 400], "forward": {"rev-vdW-DF2_zero_point_change_to_the_top_eV": -0.17, "rev-vdW-DF2_prefactor_over_the_top_at_300_°C_per_s": "8.2e+12", "log10_rate_constant_per_s": {"rev-vdW-DF2": [7.8, 8.7, 9.4], "r²SCAN+rVV10": [7.9, 8.8, 9.5], "optB88-vdW": [6.2, 7.4, 8.3], "RPBE": [5.8, 7.1, 8.0], "range": [2.1, 1.7, 1.5], "range_without_RPBE": [1.7, 1.4, 1.2]}}, "backward": {"rev-vdW-DF2_zero_point_change_to_the_top_eV": -0.01, "rev-vdW-DF2_prefactor_over_the_top_at_300_°C_per_s": "2.9e+13", "log10_rate_constant_per_s": {"rev-vdW-DF2": [2.7, 4.6, 6.0], "r²SCAN+rVV10": [1.8, 3.9, 5.4], "optB88-vdW": [2.8, 4.7, 6.1], "RPBE": [3.5, 5.3, 6.6], "range": [1.7, 1.4, 1.2], "range_without_RPBE": [1.0, 0.8, 0.7]}}}, "in_rev-vdW-DF2": {"apart": {"cyclo[C(CHCH3)CHCHCHCHCH]*": "C to 1 Ru (×6)", "cyclo[C(CHCH2)CHCHCHCHCH]*": "C to 3 Ru; C to 1 Ru (×5)", "H*": "H to 3 Ru"}, "along_the_path": {"before": {"eV_against_the_top_on_the_structures_mesh": -0.51, "parting_C1–H2_Å": 1.1, "bonded": "C to 1 Ru (×7)"}, "top": {"eV_against_the_top_on_the_structures_mesh": 0.0, "parting_C1–H2_Å": 1.45, "bonded": "C to 1 Ru (×6); H to 1 Ru; C to 2 Ru"}, "after": {"eV_against_the_top_on_the_structures_mesh": -0.58, "parting_C1–H2_Å": 2.44, "bonded": "C to 1 Ru (×7); H to 3 Ru"}}, "at_the_top": {"bonds_to_the_slab_Å": {"C1–Ru(s)": [2.28], "H2–Ru(s)": [1.71], "C5–Ru(s)": [2.39, 2.54], "C7–Ru(s)": [2.12], "C8–Ru(s)": [2.49], "C10–Ru(s)": [2.18], "C14–Ru(s)": [2.17], "C16–Ru(s)": [2.53]}, "own_bonds_Å": {"C1–C5": 1.46, "C5–C7": 1.47, "C7–C8": 1.45, "C8–C10": 1.45, "C10–C12": 1.44, "C12–C14": 1.44, "C7–C16": 1.46, "C14–C16": 1.44}, "bader_charge_e": -0.55, "bader_charges_e": {"C1": -0.09, "C5": -0.13, "C7": -0.09, "C8": -0.12, "C10": -0.1, "C12": -0.1, "C14": -0.1, "C16": -0.13}, "work_function_eV": {"clean": 5.3, "with_it": 3.95}, "d_band_centre_of_the_bonded_atoms_when_clean_eV": -1.46, "largest_move_of_a_slab_atom_Å": 0.15, "wavenumbers_cm-1": "820i 79 82 99 215 244 258 265 280 307 396 477 514 516 549 563 645 709 735 745 800 818 846 880 894 912 953 980 1047 1087 1088 1103 1126 1166 1227 1301 1339 1341 1372 1402 1412 1420 1724 2849 2928 2940 2989 3021 3060 3070 3074", "structure_Å": "C1 0.00 0.00 2.43; H2 0.07 -1.11 1.51; H3 0.95 -0.23 2.92; H4 -0.86 -0.42 2.96; C5 -0.13 1.40 2.02; H6 0.78 2.01 2.20; C7 -1.37 2.17 2.07; C8 -1.34 3.62 2.05; H9 -0.38 4.10 2.32; C10 -2.54 4.40 2.21; H11 -2.47 5.40 2.64; C12 -3.81 3.73 2.20; H13 -4.70 4.30 2.50; C14 -3.89 2.30 2.21; H15 -4.78 1.82 2.63; C16 -2.68 1.53 2.05; H17 -2.74 0.45 2.30; Ru(s) 0.06 -0.07 0.15; Ru(s) -1.30 2.28 -0.05; Ru(s) -2.67 4.65 0.04; Ru(s) -4.06 2.25 0.05"}}, "run_times": ["a search for a fragment's poses with the learned potential PET-MAD (81 atoms): 669 s on 16 vCPUs (AMD EPYC).", "a search for a step's saddles with the learned potential PET-MAD (81 atoms): 746 s on 16 vCPUs (AMD EPYC).", "rev-vdW-DF2 search for a saddle and its ends in our DFT code, with the learned potential PET-MAD choosing the steps, 2 runs (81 atoms): 443 to 786 s each on 16 vCPUs (AMD EPYC).", "rev-vdW-DF2 relaxation of a slab in our DFT code (64 atoms): 29 s on 16 vCPUs (AMD EPYC).", "rev-vdW-DF2 single point on a slab in our DFT code, with a search for lower electronic states, 3 runs (64 to 81 atoms): 16 to 310 s each on 16 vCPUs (AMD EPYC).", "r²SCAN+rVV10 single point on a slab in our DFT code, with a search for lower electronic states, 2 runs (64 to 81 atoms): 119 to 130 s each on 16 vCPUs (AMD EPYC).", "optB88-vdW single point on a slab in our DFT code, with a search for lower electronic states, 2 runs (64 to 81 atoms): 32 to 65 s each on 16 vCPUs (AMD EPYC).", "RPBE single point on a slab in our DFT code, with a search for lower electronic states, 2 runs (64 to 81 atoms): 24 to 29 s each on 16 vCPUs (AMD EPYC).", "searches for saddles and their ends with a learned potential, and not DFT (81 atoms): 17 s on one shared H100.", "rev-vdW-DF2 force constants of an adsorbate by finite differences in our DFT code, 3 runs (81 atoms): 345 to 497 s each on 16 vCPUs (AMD EPYC)."]}